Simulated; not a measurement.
{"formula": "CaLaPt8B2", "space_group": "P6/mmm", "property": "optical response and colour of a metal", "method": {"name": "r²SCAN", "program": "dft", "known_error": "In our tests on 21 metals, its reflectance near 633 nm missed the measured one by 4 percentage points in the median, but by 19 to 28 in copper, TiN and AuAl₂, and in an earlier test by 38 in VN."}, "notes": ["The spectrum is that of independent particles, without local fields or spin–orbit coupling. The free electrons' damping isn't calculated, but taken as 0.1 eV. The transitions between bands are smeared by 0.1 eV, and their lifetimes, which would smooth peaks and dips, are left out.", "A reflectance is a flat surface's at normal incidence, and the colour is that of its mirror reflection in daylight. They and ε are means over polarisations. The film is free-standing and has that mean ε, and the sunlight is AM1.5G. The sphere is far smaller than the wavelength, and a value for a range is a mean over photon energy. The dip is the lowest clear local minimum from 390 to 750 nm, and its place is only rough.", "r²SCAN misplaces the f levels of La, so the transitions from or to them are unreliable.", "The lowest plasmon is taken as the first energy at which ε₁ rises through zero with an ε₂ under 2, or under 5 if that zero is sharp. The strongest peak of energy loss can lie far higher. Over 8 eV ε₁ often grazes zero, so the plasmon can be many eV wide, and another zero could have counted. Its energy hasn't been tested against measurement."], "structure": {"cell": {"a": 5.487, "c": 7.623}, "sites": [["Ca", "1a", 0, 0, 0], ["La", "1b", 0, 0, 0.5], ["Pt", "2c", "1/3", "2/3", 0], ["Pt", "6i", 0.5, 0, 0.2993], ["B", "2d", "1/3", "2/3", 0.5]], "relaxed_in": "r²SCAN", "starting_structure": "a calculated one from the Open Quantum Materials Database"}, "values": {"unscreened_plasma_energy_of_free_electrons_eV": 3.94, "least_unscreened_plasma_energy_over_polarisations_eV": 3.41, "polarisation_of_plasmon_and_onset": "along c", "lowest_plasmon_eV": 21.55, "interband_onset_eV": null, "reflectance_percent": {"450 nm": 49, "550 nm": 55, "633 nm": 59, "650 nm": 58}, "permittivity_at_633_nm": {"ε1": -3.3, "ε2": 21}, "dip_in_reflectance": {"wavelength_nm": 480, "reflectance_percent": 47}, "interband_ε2": {"0.5 eV": 80, "0.75 eV": 46, "1 eV": 39, "1.25 eV": 35, "1.5 eV": 20, "2 eV": 20, "3 eV": 15, "5 eV": 6.7}, "plasmonic_quality_−ε1/ε2_at_633_nm": 0.16, "colour_CIELAB": {"L*": 79, "a*": 3, "b*": 6, "C*": 7}, "sunlight_absorbed_by_an_opaque_piece_percent": 41, "daylight_through_a_10_nm_film_percent": 27, "width_of_hyperbolic_range_eV": 0.0, "absorption_of_a_small_sphere_in_water_um2_per_um3": {"400 to 700 nm": 16, "700 to 1350 nm": 5.0}, "mean_interband_ε2_from_800_to_2500_nm": 41}, "ground_state": {"method": "r²SCAN", "program": "dft", "energy_above_hull_meV_per_atom": 84, "magnetic_order": "none"}, "notes_on_the_results": {"notes": ["The free electrons' plasma energy is 3.94 eV (3.4 across c and 4.8 along c). The plasmon is given for light polarised along c, where the crystal conducts best. That polarisation's ε₁ first rises through zero at 4.72 eV, but with an ε₂ of 4.6 that is too damped to count as a plasmon. With such a loss a zero counts only if its width is under a fifth of its energy, and this one's width is 1.79 eV. The lowest zero that is sharp, or has little loss, is the plasmon at 21.55 eV.", "For light polarised along c, the ε₂ of the transitions between bands is already over 1 at 0.3 eV, the lowest energy that is looked at, so no onset is given. A clear window, in which it stays under 1 just above the plasmon, is looked for only where the plasmon lies under 5 eV.", "At 633 nm, by axis, ε is 1.8 + 21i across c and −13 + 20i along c. Depending on the polarisation, it reflects 53% across c and 69% along c, a contrast of 16 points.", "Between 0.5 and 5 eV, a small sphere of it in water absorbs with its most prominent peak at 4.48 eV, where its cross-section for each volume is 69 μm² per μm³ and ε is −1.3 + 4.7i for the polarisation that absorbs most. The sphere's plasmon needs ε₁ near −3.5 and a small ε₂.", "From 2.26 eV to 3.07 eV, ε₁ is negative for one polarisation and positive for another, and that is the widest of several such stretches. But to count as hyperbolic it has to be larger in size than ε₂ in both, and no such range is 0.05 eV wide. Within that stretch it comes nearest at 2.72 eV, where ε is 2.9 + 15i across c and −2.8 + 14i along c.", "The remaining notes are on the crystal's structure and ground state.", "The crystal lies 84 meV per atom above another structure of this formula, one from OQMD in space group P6/mmm too but with its atoms arranged differently."]}, "run_times": {"this_property": ["r²SCAN single point with independent-particle optics (12 atoms, 384 k-points, 204 bands, k·p interpolation between the k-points): 3.2 min on 4 vCPUs (Intel Xeon)."]}}